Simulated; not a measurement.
{"formula": "KH3Se2O6", "space_group": "Pbcn", "property": "an insulator's gap by GW with its levels iterated, and r²SCAN's screening held", "method": {"name": "evGW₀, starting from the crystal as relaxed in r²SCAN+rVV10", "program": "VASP 6.6.1; our DFT code", "as_run": ["evGW₀, by VASP on top of our DFT code's G₀W₀, on the structure that r²SCAN+rVV10 relaxed in our DFT code, without spin–orbit coupling or phonons. The levels in G are iterated, while the orbitals and the screening stay r²SCAN's."], "by_quantity": ["band gap, least direct gap: evGW₀"], "in_general": "The quasiparticle levels are put back into the Green's function until they reproduce themselves, while the orbitals and the screening stay r²SCAN's. That suits s and p semiconductors, and fails where r²SCAN's bands are poor. Spin–orbit coupling and phonons are left out. On nine simple solids it missed measured gaps, with phonons' effect removed, by 0.1 eV on average and 0.4 at worst. Our DFT code calculates the first step and VASP the further cycles. Our own scripts extrapolate the first step in plane waves and k-points, add the cycles' change, and interpolate onto denser bands.", "caveats": ["In the real crystal, the H of each of the shortest hydrogen bonds lies in one of two places at random. Here it lies midway between them."]}, "notes": ["evGW₀, by VASP on top of our DFT code's G₀W₀, on the structure that r²SCAN+rVV10 relaxed in our DFT code, without spin–orbit coupling or phonons. The levels in G are iterated, while the orbitals and the screening stay r²SCAN's."], "structure": {"cell": {"a": 15.927, "b": 6.075, "c": 6.246}, "sites": [["K", "4c", 0, 0.1815, 0.25], ["H", "4c", 0, 0.62, 0.25], ["H", "8d", 0.1751, 0.0649, 0.5356], ["Se", "8d", 0.1505, 0.3208, 0.7971], ["O", "8d", 0.0638, 0.3894, 0.6443], ["O", "8d", 0.1124, 0.1091, 0.9359], ["O", "8d", 0.2103, 0.1889, 0.5973]], "relaxed_in": "r²SCAN+rVV10", "starting_structure": "a calculated one from the Materials Project"}, "values": {"band_gap_by_evGW₀_in_eV": 7.97, "least_direct_gap_by_evGW₀_in_eV": 7.97}, "notes_on_the_results": {"notes": ["Band gap by evGW₀: 7.97 eV, direct, at Γ. Other k-points, in another valley or along a flat band, lie so near an edge in energy that whether the gap is direct is too close to tell. Taken at face value, the valence band is 0.02 eV lower at the zone-boundary point k = (0, 0.5, 0) than at Γ. Here k is in the reciprocal axes of the conventional cell.", "Between the two edge states r²SCAN gives a gap of 5.04 eV, one step of GW from it gives 7.63 and evGW₀ gives 7.97.", "One step keeps only the share Z of the correction, 0.80 at the top and 0.83 at the bottom, and iterating the levels restores part of the rest.", "Convergence: the first step is our DFT code's, extrapolated in its k-mesh and basis, with a remainder that is fitted to higher cutoffs in small cells. What the cycles add to it is VASP's, on 4 k-points with the screening cut off at 100 eV. The numerical error is about ±0.10 eV, its largest part from the first step's extrapolations."], "on_the_method": {"caveats": ["The numerical error is about ±0.10 eV, its largest part from the first step's extrapolations."], "uncertainty_of_the_calculation": {"band gap": "0.1 eV"}}}, "run_times": {"this_calculation": ["Our DFT code, G₀W₀@r²SCAN quasiparticle energies with their ground state, 3 runs (48 atoms): from 40 s (2 k-points, 1,636 bands, 105 eV screening cutoff) to 1.7 min (2 k-points, 3,068 bands, 165 eV screening cutoff) on 16 vCPUs (AMD EPYC), summing to 3.1 min.", "Our DFT code, G₀W₀@r²SCAN quasiparticle energies with their ground state, 2 runs (48 atoms): 53 s (12 k-points, 1,532 bands, 100 eV screening cutoff) and 3.5 min (2 k-points, 5,913 bands, 260 eV screening cutoff) on 60 vCPUs (AMD EPYC).", "Our DFT code, G₀W₀@r²SCAN quasiparticle energies with their ground state (48 atoms, 2 k-points, 1,532 bands, 100 eV screening cutoff): 82 s on 4 vCPUs (Intel Xeon).", "Our DFT code, r²SCAN+rVV10 single point with band energies (48 atoms, 18 k-points, bands at 5 k-points): 7 s on 16 vCPUs (AMD EPYC)."]}}